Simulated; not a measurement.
{"formula": "NaTl2SnBr5", "space_group": "Cmc2_1", "property": "orbital make-up of the electronic states", "method": {"name": "r²SCAN+rVV10, with Löwdin's projections of the states", "program": "our DFT code", "known_error": "In our tests on 61 crystals, our DFT code and VASP agreed within 0.05 eV on a centre and 1 point on a share nine times in ten, but another choice of orbitals often changes a share by 10 to 60% of itself, and typically moves a centre by 0.1 eV, or by 0.3 for an early metal's d and 0.7 for a metal's p."}, "notes": ["Our DFT code projects the states on free atoms' orbitals, made orthogonal by Löwdin's method, and our own script averages over energy, so counts and shares are approximate.", "A shell's centre is the mean energy of the middle 80% of its filled states, over all its element's atoms, and its marks are the means around their 10% and 90% points. Its count includes its share of the bonds, so a formally empty shell has one too.", "Energies are from the valence-band top, and states are counted down to −17 eV. A shell may have gaps between its marks, so its centre is a mean and needn't be a level. Weight in a distant band can pull a mark far out, and the centre too.", "The shares of the highest filled and the lowest empty state are means over any states that are degenerate with them. Those within 0.3 eV can differ, since a flatter band nearby can outweigh that state.", "The rest of the states lies in shells that aren't named, such as most elements' outer s, or in no orbital, as between the atoms. Most metals' empty p shells aren't projected on, so their neighbours' counts and shares take in part of that weight.", "These states are calculated without spin–orbit coupling, which would split Br 4p, Sn 5p and Tl 6p.", "The remaining notes are on the crystal's structure and ground state.", "Without spin–orbit coupling, the gap in r²SCAN+rVV10 of a halide of Tl or Pb is typically about 10% too narrow."], "values": {"filled_shells": {"Tl 6s": {"electrons_per_atom": 2.0, "centre_eV": -4.15, "lower_mark_eV": -5.3, "upper_mark_eV": -1.1}, "Tl 6p": {"electrons_per_atom": 0.8, "centre_eV": null, "lower_mark_eV": null, "upper_mark_eV": -1.7}, "Sn 5s": {"electrons_per_atom": 2.0, "centre_eV": -5.31, "lower_mark_eV": -7.6, "upper_mark_eV": -0.4}, "Sn 5p": {"electrons_per_atom": 1.5, "centre_eV": null, "lower_mark_eV": null, "upper_mark_eV": -2.4}, "Br 4p": {"electrons_per_atom": 5.4, "centre_eV": -2.36, "lower_mark_eV": -4.1, "upper_mark_eV": -1.1}}, "shares_within_0.3_eV_of_the_valence_band_top_percent": {"Br 4p": 70, "Sn 5s": 26, "Sn 5p": 1, "Tl 6p": 1, "Tl 6s": 1, "the rest": 2}, "shares_within_0.3_eV_of_the_conduction_band_bottom_percent": {"Sn 5p": 60, "Br 4p": 20, "Tl 6p": 10, "the rest": 9}, "shares_of_the_highest_filled_state_percent": {"Br 4p": 71, "Sn 5s": 25, "Sn 5p": 1, "Tl 6p": 1, "the rest": 1}, "shares_of_the_lowest_empty_state_percent": {"Sn 5p": 63, "Br 4p": 20, "Tl 6p": 8, "the rest": 10}}, "structure": {"cell": {"a": 4.465, "b": 18.742, "c": 14.048}, "sites": [["Na", "4a", 0, 0.2188, 0], ["Tl", "4a", 0, 0.1114, 0.3397], ["Tl", "4a", 0, 0.1489, 0.72], ["Sn", "4a", 0, 0.467, 0.5696], ["Br", "4a", 0, 0.0671, 0.9484], ["Br", "4a", 0, 0.278, 0.3583], ["Br", "4a", 0, 0.3232, 0.6408], ["Br", "4a", 0, 0.3722, 0.017], ["Br", "4a", 0, 0.4862, 0.2607]], "relaxed_in": "r²SCAN+rVV10", "starting_structure": "a calculated one from the Alexandria database"}, "ground_state": {"method": "r²SCAN+rVV10", "program": "our DFT code", "energy_above_hull_meV_per_atom": 70, "magnetic_order": "none"}, "notes_on_the_results": {"notes": ["Part of Tl 6p lies far down, among the s bands, which pull its lower mark down to −14.6 eV, and can pull its centre too, which comes out at −4.49 eV, so neither is given as a value.", "Part of Sn 5p lies far down, among the s bands, which pull its lower mark down to −13.9 eV, and can pull its centre too, which comes out at −4.42 eV, so neither is given as a value."]}, "run_times": {"this_property": ["Our DFT code, r²SCAN+rVV10 single point with density of states (18 atoms, 108 k-points, 676-point k-mesh for the density of states): 2.9 min on 16 vCPUs (Intel Xeon)."]}}